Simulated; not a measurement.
{"formula": "NaBaInSe3", "space_group": "Cmcm", "property": "refractive index and optical absorption", "method": {"name": "r²SCAN+rVV10 by independent particles, moved to HSE06's gap, without excitons, local fields, phonons or spin–orbit coupling", "program": "dft", "known_error": "In our tests on 54 crystals with direct gaps over 1.2 eV, it missed the refractive index measured below the gap by 3% on average, while Abbe numbers were about a quarter too high, and absorption near the edge was often only half the measured."}, "notes": ["The onsets share the error of HSE06's gap. In our tests on 150 semiconductors to which it gave 1 to 4 eV, HSE06 missed the measured gap by 0.3 eV on average, and was up to about 1 eV too narrow in ionic ones.", "The remaining notes are on the crystal's structure and ground state.", "The gap in r²SCAN+rVV10 is typically 20 to 30% too narrow, by our tests."], "caution": "Some of these results are doubtful; see the notes after them.", "structure": {"cell": {"a": 4.307, "b": 14.591, "c": 10.886}, "sites": [["Na", "4a", 0, 0, 0], ["Ba", "4c", 0, 0.2545, 0.25], ["In", "4c", 0, 0.537, 0.25], ["Se", "4c", 0, 0.9283, 0.25], ["Se", "8f", 0, 0.3563, 0.5659]], "relaxed_in": "r²SCAN+rVV10", "starting_structure": "a calculated one from the Alexandria database"}, "values": {"refractive_index_at_long_wavelengths": 2.39, "electronic_permittivity": 5.71, "refractive_index_at_589_nm": 2.68, "refractive_index_at_589_nm_by_polarisation": {"along a": 2.72, "along b": 2.64, "along c": 2.67}, "birefringence_at_long_wavelengths": 0.043, "birefringence_at_589_nm": 0.075, "abbe_number": null, "onset_of_direct_absorption_at_1_per_μm_eV": 2.06, "onset_above_band_gap_eV": 0.06, "onset_of_direct_absorption_at_10_per_μm_eV": 3.57, "direct_absorption_at_589_nm_per_μm": 1.6, "efficiency_of_an_ideal_solar_cell_0.5_μm_thick_by_direct_absorption_percent": 20.7}, "ground_state": {"method": "r²SCAN+rVV10", "program": "dft", "energy_above_hull_meV_per_atom": 43, "magnetic_order": "none"}, "notes_on_the_results": {"notes": ["Every transition is moved up by 0.45 eV, which makes the least direct gap 1.99 eV, as in HSE06. That is also its band gap.", "The transition across r²SCAN+rVV10's least direct gap, at Γ, is allowed: its Kane energy 2|p|²/m is 1.71 eV, as a mean over polarisations (5.1 along a, 0.00 along b and 0.00 along c). Another strong transition lies only 0.07 eV higher, and isn't counted.", "Some polarisation reaches 1 per μm at 2.01 eV, and at 2.35 eV all of them do, a spread of 0.34 eV. By axis, it is first reached at 2.01 eV along a, 2.35 eV along b and 2.08 eV along c.", "Up to 9 eV, the mean ε₂, smoothed by 0.1 eV, has peaks of 5.7 at 4.3 eV and 9.0 at 6.2 eV.", "Light of 589 nm lies above the direct gap, so the index there is the real part of a complex one, which we haven't tested and which can change fast with the wavelength. The mean index rises by 0.1358 from 656 to 486 nm, for an Abbe number of 12.3, which doesn't count, since the crystal absorbs at or near those wavelengths.", "Sunlight (AM1.5G) offers 14.7 mA/cm² above the band gap of 1.99 eV, of which a film 500 nm thick on a mirror, with no reflection at its front, absorbs 13.3. With only the radiative loss of a perfect absorber with that gap, a film's efficiency would be 20.7%.", "Spin–orbit coupling, which is left out, narrows the band gap by 0.10 eV, and may move the onsets by as much."]}, "run_times": {"this_property": ["HSE06 single point (12 atoms, 48 k-points): 13 s on 16 vCPUs (AMD EPYC).", "r²SCAN+rVV10 single point with independent-particle optics (12 atoms, 81 k-points, 151 bands, k·p interpolation between the k-points): 2.9 min on 4 vCPUs (Intel Xeon).", "r²SCAN+rVV10 single point with independent-particle optics (12 atoms, 81 k-points, 1 k-point for the optics, 33 empty bands): 63 s on 4 vCPUs (Intel Xeon).", "Together these used 19 vCPU-minutes."]}}